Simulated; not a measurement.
{"formula": "Sc4Mg3Ni", "space_group": "P4/mmm", "property": "plasma frequency and Fermi velocity", "method": {"name": "r²SCAN", "program": "The DFT code and BoltzTraP2 26.3.1", "known_error": "In our tests on 28 metals, its plasma frequencies missed the measured ones by 13% in the median and were mostly too high, most of all in the magnets Fe and FeSn, at 1.7 and 2.6 times the measured."}, "notes": ["BoltzTraP2 interpolated the bands from 304 irreducible k-points. The sums over the Fermi surface are at 300 K, without spin–orbit coupling. The plasma frequency is Drude's, unscreened. All electrons are taken to have one mean free path λ, which isn't calculated. Correlations that make electrons heavier are left out."], "values": {"plasma_frequency_eV": 3.83, "rms_fermi_velocity_1e5_m_per_s": 4.0, "resistivity_times_mean_free_path_1e-16_ohm_m2": 14.4, "lowest_plasma_frequency_eV": 2.55, "highest_plasma_frequency_eV": 4.33, "resistivity_times_mean_free_path_along_best_axis_1e-16_ohm_m2": 12.0, "resistivity_times_mean_free_path_along_worst_axis_1e-16_ohm_m2": 23.9}, "structure": {"cell": {"a": 3.221, "c": 16.542}, "sites": [["Sc", "2g", 0, 0, 0.1359], ["Sc", "2g", 0, 0, 0.4095], ["Mg", "1c", 0.5, 0.5, 0], ["Mg", "2h", 0.5, 0.5, 0.2698], ["Ni", "1d", 0.5, 0.5, 0.5]], "relaxed_in": "r²SCAN", "starting_structure": "a calculated one from the Alexandria database"}, "ground_state": {"method": "r²SCAN", "program": "dft", "energy_above_hull_meV_per_atom": 23, "magnetic_order": "none"}, "notes_on_the_results": {"notes": ["The plasma frequency is 4.33 eV in the ab plane and 2.55 along c, with a root mean square of 3.83. On their own k-mesh, these sums have 0.75 states per eV and atom at the Fermi level.", "The resistivity times λ is 12.0 × 10⁻¹⁶ Ω m² in the ab plane and 23.9 along c, with a harmonic mean of 14.4."]}, "run_times": {"this_property": ["r²SCAN single point with band energies, 2 runs (8 atoms, 288 k-points): 13 s (bands at 56 k-points) and 20 s (bands at 132 k-points) on 4 vCPUs (AMD EPYC).", "r²SCAN single point with band energies, 3 runs (8 atoms, 288 k-points): from 8 s to 15 s (both of those: bands at 320 k-points) on 16 vCPUs (AMD EPYC), summing to 35 s.", "BoltzTraP2, band interpolation and Boltzmann transport, 3 runs (8 atoms): from 5 s (7 bands, 56 irreducible k-points) to 5 s (8 bands, 304 irreducible k-points) on 4 vCPUs (AMD EPYC), summing to 15 s.", "Together these used 13 vCPU-minutes."]}}